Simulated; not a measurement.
{"film": "amorphous In–Ga–Zn oxide (In:Ga:Zn = 2:1:3)", "defect": "two H in an oxygen vacancy", "method": "Plane-wave PAW DFT in VASP 6.6.1, with the potentials In_d, Ga_d_GW, Zn, O and H, at 450 eV, in a periodic amorphous cell of about 72 metal atoms, made self-consistent at the one k-point (¼, ¼, ¼). Each run begins with a rough one in PBEsol, which in a charged cell gives a BRMIX warning, as it starts from neutral atoms. Every run is a single point at a structure that r²SCAN relaxed in our DFT code, in a cell that a learned potential had quenched. A defect's structure is a minimum from a search about one site. It needn't be the lowest there, nor its charge the stable one. The cell has one defect for about 100 O, and a uniform background cancels any charge. Its O are matched to the perfect film's by the least movement, which also names any vacant site, and a distance from the defect is from the nearest of that site and its H. r²SCAN and LAK are meta-GGAs, and HSE06 is a screened hybrid. A shift is a core electron's binding energy, as XPS sees it, less its element's mean in the perfect cell. An initial-state shift has no hole, and is that of the depth of r²SCAN's 1s level, for the metals too. A shift with the hole comes from the cost in total energy of taking an electron from one atom's O 1s, In 3d, Ga 2p or Zn 2p shell and out of the cell, while the valence electrons relax, without spin, and the atoms and the other core electrons are held. That cost less the 1s level's depth is set against its mean over eight O, or two atoms of that metal, drawn at random from the perfect cell, and the difference is added to the initial-state shift. A defect's cell is aligned with the perfect one on the levels of the half of the atoms that lie furthest from the defect. The atoms described are any hydroxyl's O, the nearest metal to any H on metal and, where electrons are trapped, the nearby metal or pair of metals whose spheres gain most s electrons in r²SCAN. Beside an H, those must also match the metals that hold the electrons in our DFT code. If that leaves no O or no metal, the most changed one is added, which is that within 4 Å whose 1s level the defect moves most, up or down. In, Ga and Zn count as bonded to O within 2.65, 2.35 and 2.5 Å, and to H within 2.45, 2.2 and 2.25, and H to O within 1.3.", "film's_making": "The film is modelled by 7 cubic, periodic and stoichiometric cells of 162 atoms, with no surface and no hydrogen of their own. A learned potential cooled each from a melt, at 10 K/ps from 1,900 to 700 K, at no pressure. 3 more of this film's cells were dropped for beginning to crystallise. r²SCAN relaxed the cells to zero pressure, though a cube keeps a shear stress of about 1 GPa, and aged them: it put a vacancy (neutral, and +2) or a proton at each O, or a hydride beside each metal atom, relaxed, undid that and relaxed again, and kept any form that was over 0.04 eV lower with no O–O or metal–metal bond. A wider search can still find lower ones. A sputtered or ALD film isn't made so, and its structure may differ.", "known_errors": "An initial-state shift can have the wrong sign beside a defect: in our first 450 or so defects, r²SCAN's hole added 0.4 to 1.0 eV at a hydroxyl, and took 0.3 to 1.0 eV from a metal with trapped electrons, 0.2 ± 0.1 from a hydride's metal and 0.1 ± 0.2 from an O beside a vacancy. Beside a charged defect that was alone, with no free carriers, the shifts would be roughly 0.2 eV higher for each positive charge and lower for each negative one, which can be 100% of them, and that isn't added. The few drawn atoms leave the zero of the shifts with a hole unsure by about 0.04 eV, or 8% of a shift of 0.5 eV. In five defects' cells, a cutoff of 600 eV or four k-points moved r²SCAN's shifts by at most 0.01 eV, or 2% of their mean size. Between gases, such shifts were within about 5% of those of PySCF with all electrons, though each metal had only two or three gases. No larger cell was tried, and no second code has repeated a film.", "lab_check": "Against hydroxyls' measured O 1s shifts in eight crystalline hydroxides and oxyhydroxides, r²SCAN's were 14% (0.16 eV) off on average, mostly too small, which passes our bar of 25%. LAK's and HSE06's were 12% off. In amorphous InGaZnO₄, ZnGa₂O₄ and ZnAl₂O₄, seven separations of O 1s from a metal's line, less the same in that metal's own oxide, were 92% (0.23 eV) off in r²SCAN, which misses that bar, though the sources themselves scatter by 0.1 to 0.3 eV. The shifts of metal–metal bonds in GaSe and InSe had the right sign and were 33% too small, but are too few for a test. No shift at a vacancy or a hydride was checked.", "series": "XPS shifts: pairs of H in oxygen vacancies in amorphous In–Ga–Zn oxide (In:Ga:Zn = 2:1:3)", "cell": {"name": "cell 4, site 109", "atoms_with_no_defect": "In24 Ga12 Zn36 O90", "side_Å": 12.63, "film's_density_g/cm³": 6.06}, "charge": "0", "hydrogen_is": "two H on metals", "metals_about_the_vacant_site_in_the_perfect_film": "GaZn3", "atoms_within_4_Å_of_the_defect_or_described_below,_by_their_numbers_in_this_cell,_xyz_in_Å": "the vacant site: 1.90 -0.65 1.08; H 161: 0.00 0.00 0.00; H 162: 2.19 -0.87 1.35; Zn 47: 0.00 -1.58 -0.22; Zn 55: 3.78 -0.85 0.95; Zn 36: 1.98 -1.08 2.99; In 5: 0.31 0.50 -2.11; O 150: -0.63 2.06 1.30; Ga 30: 0.91 2.32 0.40; O 126: 0.86 -1.47 -2.08; O 82: 1.92 1.77 -1.12; O 89: 0.05 -1.14 3.22; O 76: 2.26 -3.02 3.27; O 83: -0.99 2.11 -1.78; O 112: -1.80 -2.14 -0.95; O 91: 4.84 -2.00 2.17; O 113: 2.17 2.27 1.71; O 151: 4.15 -1.33 -0.93; O 135: 4.55 0.93 0.65; Zn 50: 1.71 -3.87 1.61; O 121: 2.55 0.45 4.10; In 6: -2.23 2.29 0.04; O 102: 0.29 -3.40 0.36; O 160: -3.36 0.62 0.32; O 130: 3.19 -3.99 0.26; Zn 56: -3.29 -0.81 -1.09; Ga 29: 1.74 2.02 3.46; In 7: 4.16 1.08 -1.45; Zn 57: 3.69 -3.17 -1.43; Zn 58: 4.08 -3.58 3.46; O 108: -1.05 -0.63 -3.78; Zn 64: 5.06 -3.61 1.03; O 86: -2.39 -2.52 1.95", "atoms": [{"line": "O 1s of atom 150", "is": "the most changed O within 4 Å", "neighbours_(and_how_many_O_each_metal_has)": "Ga at 1.80 Å (4 O), In at 2.05 Å (5 O), Zn at 2.08 Å (5 O)", "from_the_defect_Å": 2.51, "in_the_perfect_film": "Ga at 1.85 Å (4 O), Zn at 2.16 Å (5 O), In at 2.22 Å (5 O), In at 2.35 Å (6 O)", "moved_from_there_Å": 1.83, "initial-state_shift_in_r²SCAN_eV": -0.63, "of_which_the_change_from_the_perfect_film_eV": -0.58, "shift_with_the_hole_eV": {"r²SCAN": -0.42, "LAK": -0.43, "HSE06": -0.43}}, {"line": "Zn 2p of atom 47", "is": "the nearest metal to an H on metal", "neighbours": "O at 1.93, 2.02 and 2.05 Å; H at 1.59 Å; nearest metal In at 2.82 Å", "from_the_defect_Å": 1.59, "in_the_perfect_film": "O at 1.98, 2.01, 2.14, 2.16 and 2.20 Å; nearest metal Ga at 2.88 Å", "moved_from_there_Å": 0.33, "initial-state_shift_in_r²SCAN_eV": 0.38, "of_which_the_change_from_the_perfect_film_eV": 0.63, "shift_with_the_hole_eV": {"r²SCAN": -0.04, "LAK": -0.09, "HSE06": -0.05}}, {"line": "Zn 2p of atom 55", "is": "the nearest metal to an H on metal", "neighbours": "O at 1.96, 1.97 and 1.98 Å; H at 1.64 Å; nearest metal Zn at 2.73 Å", "from_the_defect_Å": 1.64, "in_the_perfect_film": "O at 1.93, 1.97, 1.98 and 1.99 Å; nearest metal Zn at 2.96 Å", "moved_from_there_Å": 0.19, "initial-state_shift_in_r²SCAN_eV": 0.25, "of_which_the_change_from_the_perfect_film_eV": 0.59, "shift_with_the_hole_eV": {"r²SCAN": -0.13, "LAK": -0.19, "HSE06": -0.12}}], "other_atoms_within_4_Å": {"columns": "the atom (and its neighbours), its distance from the defect in Å, its initial-state shift in r²SCAN, and the change in that from the perfect film, in eV", "rows": ["Zn 36 (3 O and 1 H, was 4 O) 1.68 0.42 0.49", "In 5 (5 O and 1 H, was 6 O) 2.19 -0.12 0.12", "Ga 30 (4 O) 2.53 -0.20 0.00", "O 126 (In2Zn2) 2.68 -0.48 -0.14", "O 82 (In3Ga) 2.84 0.15 0.00", "O 89 (GaZn2) 2.86 0.01 0.16", "O 76 (Zn4) 2.89 0.13 0.03", "O 83 (In3) 2.93 -0.23 0.17", "O 112 (In2Zn2) 2.95 -0.32 0.02", "O 91 (InZn3, was InZn2) 3.00 0.01 0.20", "O 113 (InGa2) 3.00 -0.11 -0.21", "O 151 (InZn3, was Zn4) 3.04 -0.42 -0.21", "O 135 (In2Zn2) 3.05 -0.30 -0.05", "Zn 50 (4 O) 3.06 -0.15 0.09", "O 121 (InGaZn) 3.07 0.06 -0.04", "In 6 (5 O) 3.20 -0.25 -0.51", "O 102 (In2Zn2) 3.27 0.37 0.28", "O 160 (In2Zn) 3.43 -0.26 0.23", "O 130 (InZn3) 3.46 -0.36 0.04", "Zn 56 (4 O) 3.56 -0.26 0.12", "Ga 29 (4 O) 3.58 -0.23 -0.02", "In 7 (7 O, was 6 O) 3.81 0.38 0.19", "Zn 57 (4 O, was 5 O) 3.91 -0.01 0.27", "Zn 58 (4 O) 3.93 0.12 -0.07", "O 108 (In2GaZn) 3.97 -0.14 -0.21", "Zn 64 (4 O, was 5 O) 3.98 -0.10 0.14", "O 86 (In3Zn) 3.99 -0.07 0.05"]}, "initial-state_shifts_in_r²SCAN_of_the_cell's_89_O": {"mean_change_from_the_perfect_film_of_the_17_within_4_Å_eV": -0.01, "greatest_eV": {"here": 0.79, "at_the_same_sites_in_the_perfect_film": 0.77}, "number_over_+0.8_eV": {"here": 0, "at_the_same_sites_in_the_perfect_film": 0}}, "mean_seconds_for_one_hole_on_16_vCPUs,_with_the_last_two_starting_from_r²SCAN's_orbitals": {"the start in PBEsol": 236, "r²SCAN": 402, "LAK": 560, "HSE06": 2716}, "run_times": ["r²SCAN ground state, with core levels and field gradients, in VASP, 2 runs (162 to 163 atoms): 667 to 672 s each on 16 vCPUs (AMD EPYC, Intel Xeon).", "single points with a core hole in r²SCAN, then LAK, then HSE06, in VASP, 3 runs (163 atoms): 3,256 to 4,887 s each on 16 vCPUs (AMD EPYC, Intel Xeon).", "LAK ground state, with core levels and field gradients, in VASP (163 atoms): 856 s on 16 vCPUs (AMD EPYC).", "HSE06 ground state, with core levels and field gradients, in VASP (163 atoms): 3,535 s on 16 vCPUs (AMD EPYC)."]}